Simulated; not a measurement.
{"formula": "SeCl4", "space_group": "C2/c", "property": "relaxed structure and ground state", "method": {"name": "BEEF-vdW", "program": "VASP 6.6.1", "in_general": "The crystal is relaxed with density functional theory in VASP, a plane-wave PAW code, using BEEF-vdW, a nonlocal van der Waals functional that was trained on molecules, solids and surfaces, with spin. DFT starts from a learned potential's guess (PET-MAD or PET-OMat) where that lies near the starting structure, and from the starting structure too where the guess goes far. A few collinear magnetic orders are tried wherever a moment survives, and the relaxation keeps the starting symmetry unless such an order lowers it. All this is at 0 K, for perfectly ordered crystals, without zero-point energy, spin–orbit coupling or a Hubbard U. VASP gives the energies, forces and stresses, and our own optimiser moves the atoms and the cell, with the stress corrected for the finite cutoff."}, "values": {"volume_Å3_per_atom": 30.43, "density_g_per_cm3": 2.41, "formation_energy_eV_per_atom": -0.468, "band_gap_eV": 2.92, "least_direct_gap_eV": 2.97, "magnetic_order": "none"}, "structure": {"cell": {"a": 17.15, "b": 10.312, "c": 15.433, "beta": 116.87}, "sites": [["Se", "8f", 0.0024, 0.2337, 0.3892], ["Se", "8f", 0.1391, 0.4759, 0.8176], ["Cl", "8f", 0.001, 0.4942, 0.8696], ["Cl", "8f", 0.0016, 0.018, 0.3745], ["Cl", "8f", 0.1043, 0.2466, 0.0675], ["Cl", "8f", 0.1125, 0.2462, 0.5375], ["Cl", "8f", 0.1273, 0.2588, 0.8083], ["Cl", "8f", 0.1243, 0.2526, 0.3118], ["Cl", "8f", 0.2342, 0.4923, 0.7564], ["Cl", "8f", 0.2357, 0.4821, 0.9746]], "relaxed_in": "BEEF-vdW", "starting_structure": "a measured one from the Crystallography Open Database", "before_relaxation": {"space_group": "C2/c", "cell": {"a": 16.548, "b": 9.81, "c": 15.029, "beta": 116.95}, "sites": [["Se", "8f", 0.0031, 0.2327, 0.3896], ["Se", "8f", 0.1404, 0.4714, 0.8175], ["Cl", "8f", 0.0012, 0.486, 0.8734], ["Cl", "8f", 0.0019, 0.0126, 0.3757], ["Cl", "8f", 0.1036, 0.2456, 0.0665], ["Cl", "8f", 0.114, 0.2448, 0.5376], ["Cl", "8f", 0.1299, 0.2492, 0.8092], ["Cl", "8f", 0.1309, 0.2475, 0.3143], ["Cl", "8f", 0.2363, 0.4841, 0.7573], ["Cl", "8f", 0.239, 0.4748, 0.9737]]}}, "measured": ["Measured at an unlisted temperature: a = 16.548 Å, b = 9.810 Å, c = 15.029 Å and β = 116.95° (Zeitschrift für Naturforschung B 36, 1516, 1981; COD 7221331). The relaxed volume is 11.9% larger. In the measured cell, the relaxed fractional coordinates put every atom within 0.11 Å of its measured place."], "notes_on_the_results": {"notes": ["Relaxed SeCl₄: space group C2/c, 40 atoms in the primitive cell, 30.43 Å³ per atom, 2.41 g/cm³", "Neighbours: Se1 and Se2 have 6 Cl (3 at 2.22 to 2.25 and 3 at 2.81 to 2.88 Å) [SeCl₃ trigonal pyramid]. Cl1 and Cl6 have 3 Se at 2.81 to 2.88 Å. Cl2, Cl3, Cl4, Cl5, Cl7 and Cl8 have 1 Se at 2.22 to 2.25 Å.", "The strongest bonds, judged by their lengths, form separate Se₄Cl₁₆ groups, and the shortest contact between those is Cl–Cl at 3.75 Å.", "Formation energy: −0.468 eV per atom, from trigonal Se (space group P3_121) and Cl₂ molecules.", "Magnetism: no moments survive from a start with parallel spins.", "Band gap (BEEF-vdW): 2.92 eV, indirect, from a point near k = (0.82, 0, −0.54) to the zone-boundary point k = (0.5, 0.5, 0). The least direct gap is 2.97 eV, at a point near k = (0, 0.5, 0). Here k is in the reciprocal axes of the conventional cell."]}, "run_times": {"this_calculation": ["The learned potential PET-MAD, first guess at the structure, which DFT may not use (40 atoms): 12 s on 4 vCPUs (AMD EPYC).", "VASP, BEEF-vdW single point (40 atoms, 9 k-points, spin-polarised, light settings): 2.6 min on 32 vCPUs (Intel Xeon).", "The learned potential PET-OMat, finite-difference Hessian to precondition DFT's relaxation, 2 runs (40 atoms): 12 to 14 s each on 4 vCPUs (AMD EPYC).", "VASP, BEEF-vdW relaxation, 2 runs (40 atoms): 13 min (18 k-points, 3 steps) and 19 min (9 k-points, 6 steps) on 32 vCPUs (AMD EPYC).", "VASP, BEEF-vdW single point with band energies (40 atoms, 15 k-points, bands at 97 k-points): 17 min on 32 vCPUs (AMD EPYC).", "Together these used 27 vCPU-hours."]}}